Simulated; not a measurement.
{"formula": "C24H12N2S2", "space_group": "P-1", "property": "electric field gradients and quadrupole couplings", "method": {"name": "r²SCAN+rVV10", "program": "dft", "known_error": "In our tests on 74 crystals, 83 quadrupole couplings of various elements lay typically 10% from the measured ones, and within 25% four times in five, though small ones can be far off."}, "notes": ["The gradients are for atoms at rest. Vzz is the tensor's principal value of largest size. A coupling is the size of eQVzz/h, for the isotope's tabulated quadrupole moment Q (Stone, IAEA, INDC(NDS)-0833, 2021). A site's number counts its element's sites in the structure's order.", "Our tests had no ²H, and no ¹⁴N in a molecule. Where water or a CH₃, NH₃ or NH₄ group turns, a measured coupling is an average, and can be far smaller."], "caution": "Some of these results are doubtful; see the notes after them.", "structure": {"cell": {"a": 7.95, "b": 9.571, "c": 12.888, "alpha": 73.52, "beta": 72.74, "gamma": 72.86}, "sites": [["C", "2i", 0.0346, 0.2651, 0.0565], ["C", "2i", 0.0417, 0.2232, 0.7229], ["C", "2i", 0.0626, 0.8039, 0.0757], ["C", "2i", 0.0698, 0.2586, 0.9411], ["C", "2i", 0.0782, 0.821, 0.1751], ["C", "2i", 0.1543, 0.2388, 0.2787], ["C", "2i", 0.1272, 0.7936, 0.8855], ["C", "2i", 0.1634, 0.3179, 0.0763], ["C", "2i", 0.1931, 0.2547, 0.3723], ["C", "2i", 0.198, 0.3358, 0.1759], ["C", "2i", 0.1787, 0.8398, 0.9669], ["C", "2i", 0.2208, 0.8772, 0.1796], ["C", "2i", 0.2399, 0.6461, 0.6747], ["C", "2i", 0.2213, 0.3061, 0.8749], ["C", "2i", 0.2807, 0.3644, 0.3647], ["C", "2i", 0.2692, 0.604, 0.5752], ["C", "2i", 0.2378, 0.8251, 0.7809], ["C", "2i", 0.2869, 0.4461, 0.169], ["C", "2i", 0.2586, 0.7865, 0.6756], ["C", "2i", 0.3287, 0.4593, 0.2622], ["C", "2i", 0.316, 0.7027, 0.4747], ["C", "2i", 0.3068, 0.8848, 0.5739], ["C", "2i", 0.3339, 0.8433, 0.4743], ["C", "2i", 0.3209, 0.9093, 0.9234], ["H", "2i", 0.0942, 0.1484, 0.2843], ["H", "2i", 0.1552, 0.1808, 0.4518], ["H", "2i", 0.202, 0.5705, 0.7533], ["H", "2i", 0.2522, 0.4952, 0.5765], ["H", "2i", 0.313, 0.3738, 0.4379], ["H", "2i", 0.2806, 0.3075, 0.7877], ["H", "2i", 0.3222, 0.5225, 0.09], ["H", "2i", 0.3375, 0.6707, 0.3967], ["H", "2i", 0.3991, 0.5442, 0.255], ["H", "2i", 0.3204, 0.9947, 0.5734], ["H", "2i", 0.3687, 0.9206, 0.3959], ["H", "2i", 0.3841, 0.957, 0.964], ["N", "2i", 0.1418, 0.2595, 0.6399], ["N", "2i", 0.3409, 0.9212, 0.1814], ["S", "2i", 0.3227, 0.3594, 0.9515], ["S", "2i", 0.3951, 0.9168, 0.7851]], "relaxed_in": "r²SCAN+rVV10", "starting_structure": "a measured one from the Crystallography Open Database"}, "values": {"sites": {"C1": {"Vzz_1e21_V_per_m2": 1.35, "asymmetry": 0.61}, "C2": {"Vzz_1e21_V_per_m2": -3.25, "asymmetry": 0.05}, "C3": {"Vzz_1e21_V_per_m2": 3.52, "asymmetry": 0.04}, "C4": {"Vzz_1e21_V_per_m2": 1.39, "asymmetry": 0.61}, "C5": {"Vzz_1e21_V_per_m2": 1.77, "asymmetry": 0.78}, "C6": {"Vzz_1e21_V_per_m2": 2.91, "asymmetry": 0.2}, "C7": {"Vzz_1e21_V_per_m2": 1.35, "asymmetry": 0.67}, "C8": {"Vzz_1e21_V_per_m2": -2.12, "asymmetry": 0.5}, "C9": {"Vzz_1e21_V_per_m2": 3.07, "asymmetry": 0.07}, "C10": {"Vzz_1e21_V_per_m2": 2.05, "asymmetry": 0.83}, "C11": {"Vzz_1e21_V_per_m2": 1.27, "asymmetry": 0.67}, "C12": {"Vzz_1e21_V_per_m2": -3.36, "asymmetry": 0.07}, "C13": {"Vzz_1e21_V_per_m2": 2.79, "asymmetry": 0.21}, "C14": {"Vzz_1e21_V_per_m2": -2.32, "asymmetry": 0.32}, "C15": {"Vzz_1e21_V_per_m2": 3.3, "asymmetry": 0.04}, "C16": {"Vzz_1e21_V_per_m2": 3.15, "asymmetry": 0.03}, "C17": {"Vzz_1e21_V_per_m2": -1.95, "asymmetry": 0.32}, "C18": {"Vzz_1e21_V_per_m2": 2.58, "asymmetry": 0.31}, "C19": {"Vzz_1e21_V_per_m2": 2.16, "asymmetry": 0.8}, "C20": {"Vzz_1e21_V_per_m2": 2.82, "asymmetry": 0.26}, "C21": {"Vzz_1e21_V_per_m2": 3.02, "asymmetry": 0.18}, "C22": {"Vzz_1e21_V_per_m2": 2.75, "asymmetry": 0.21}, "C23": {"Vzz_1e21_V_per_m2": 3.18, "asymmetry": 0.05}, "C24": {"Vzz_1e21_V_per_m2": -2.4, "asymmetry": 0.5}, "H1": {"Vzz_1e21_V_per_m2": 2.91, "asymmetry": 0.06, "isotope": "2H", "quadrupole_coupling_size_MHz": 0.201, "highest_NQR_line_MHz": 0.154}, "H2": {"Vzz_1e21_V_per_m2": 2.89, "asymmetry": 0.05, "isotope": "2H", "quadrupole_coupling_size_MHz": 0.2, "highest_NQR_line_MHz": 0.152}, "H3": {"Vzz_1e21_V_per_m2": 2.89, "asymmetry": 0.07, "isotope": "2H", "quadrupole_coupling_size_MHz": 0.2, "highest_NQR_line_MHz": 0.153}, "H4": {"Vzz_1e21_V_per_m2": 2.81, "asymmetry": 0.07, "isotope": "2H", "quadrupole_coupling_size_MHz": 0.194, "highest_NQR_line_MHz": 0.149}, "H5": {"Vzz_1e21_V_per_m2": 2.9, "asymmetry": 0.05, "isotope": "2H", "quadrupole_coupling_size_MHz": 0.2, "highest_NQR_line_MHz": 0.152}, "H6": {"Vzz_1e21_V_per_m2": 2.91, "asymmetry": 0.07, "isotope": "2H", "quadrupole_coupling_size_MHz": 0.201, "highest_NQR_line_MHz": 0.154}, "H7": {"Vzz_1e21_V_per_m2": 2.85, "asymmetry": 0.08, "isotope": "2H", "quadrupole_coupling_size_MHz": 0.197, "highest_NQR_line_MHz": 0.151}, "H8": {"Vzz_1e21_V_per_m2": 2.93, "asymmetry": 0.06, "isotope": "2H", "quadrupole_coupling_size_MHz": 0.202, "highest_NQR_line_MHz": 0.155}, "H9": {"Vzz_1e21_V_per_m2": 2.92, "asymmetry": 0.06, "isotope": "2H", "quadrupole_coupling_size_MHz": 0.201, "highest_NQR_line_MHz": 0.154}, "H10": {"Vzz_1e21_V_per_m2": 2.8, "asymmetry": 0.08, "isotope": "2H", "quadrupole_coupling_size_MHz": 0.194, "highest_NQR_line_MHz": 0.149}, "H11": {"Vzz_1e21_V_per_m2": 2.86, "asymmetry": 0.06, "isotope": "2H", "quadrupole_coupling_size_MHz": 0.198, "highest_NQR_line_MHz": 0.151}, "H12": {"Vzz_1e21_V_per_m2": 2.95, "asymmetry": 0.06, "isotope": "2H", "quadrupole_coupling_size_MHz": 0.204, "highest_NQR_line_MHz": 0.156}, "N1": {"Vzz_1e21_V_per_m2": -7.97, "asymmetry": 0.33, "Vzz_axis": "towards a neighbouring C", "isotope": "14N", "quadrupole_coupling_size_MHz": 3.94, "highest_NQR_line_MHz": 3.28}, "N2": {"Vzz_1e21_V_per_m2": -7.74, "asymmetry": 0.31, "Vzz_axis": "towards a neighbouring C", "isotope": "14N", "quadrupole_coupling_size_MHz": 3.83, "highest_NQR_line_MHz": 3.17}, "S1": {"Vzz_1e21_V_per_m2": 16.6, "asymmetry": 0.45, "isotope": "33S", "quadrupole_coupling_size_MHz": 27.8, "highest_NQR_line_MHz": 14.4}, "S2": {"Vzz_1e21_V_per_m2": 16.4, "asymmetry": 0.3, "isotope": "33S", "quadrupole_coupling_size_MHz": 27.5, "highest_NQR_line_MHz": 13.9}}}, "ground_state": {"method": "r²SCAN+rVV10", "program": "dft", "energy_above_hull_meV_per_atom": 280, "magnetic_order": "none"}, "notes_on_the_results": {"notes": ["By Löwdin's projections, N1's p orbital along the axis of Vzz holds 1.49 electrons, and the two across it 1.10 each on average; N2's p orbital along the axis of Vzz holds 1.49 electrons, and the two across it 1.11 each on average. These counts move charge from anions to cations, so they compare only between sites with like neighbours, and to about 0.03 electron. In our tests such counts followed large changes of a gradient, but not always those of about 10%.", "Where the asymmetry is near 1, Vzz's sign and axis say little.", "The remaining notes are on the crystal's structure and ground state.", "The crystal's relaxation moved far from the starting structure.", "Its volume ends 9% smaller and its cell's a ends 7% shorter than in the measured structure from which it began. The calculation leaves out thermal and zero-point expansion.", "In our tests on crystals of molecules, so narrow a gap in r²SCAN+rVV10 was typically 25 to 40% narrower than HSE06's, which may itself be too narrow."]}, "run_times": {"this_property": ["r²SCAN+rVV10 single point with electric field gradients (80 atoms, 60 k-points): 68 s on 16 vCPUs (Intel Xeon).", "r²SCAN+rVV10 single point (80 atoms, 60 k-points): 92 s on 16 vCPUs (Intel Xeon).", "Together these used 43 vCPU-minutes."]}}